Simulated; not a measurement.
{"formula": "Al(OH)3", "space_group": "P2_1/c", "property": "relaxed structure and formation energy", "method": {"name": "r²SCAN+rVV10", "program": "dft", "known_error": "On layered crystals in our tests, it missed measured formation enthalpies by 0.08 eV per atom and volumes by 1.9% on average. Its competing phases and elements may have used any of our builds. Put on one zero, their energies agreed within 0.13 meV per atom in nine of ten, but about one magnetic run in fifty ended in another state."}, "notes": ["The hull is built from a list of measured and predicted phases of these elements, in the same method. Most of those were relaxed by a learned potential and then loosely by DFT, which in a few left the potential's cell as it was.", "The formation energy leaves out zero-point energy, which matters with so much hydrogen.", "A label such as O1 counts that element's sites, in the structure's order.", "The formation energy is relative to fcc Al, O₂ molecules and H₂ molecules.", "The gap in r²SCAN+rVV10 is typically 20 to 30% too narrow, by our tests."], "structure": {"cell": {"a": 4.814, "b": 8.611, "c": 5.038, "beta": 107.03}, "sites": [["Al", "4e", 0.027, 0.1659, 0.0431], ["O", "4e", 0.1781, 0.669, 0.188], ["O", "4e", 0.2297, 0.5177, 0.6941], ["O", "4e", 0.2593, 0.1971, 0.8094], ["H", "4e", 0.2245, 0.5399, 0.8821], ["H", "4e", 0.3853, 0.1162, 0.7764], ["H", "4e", 0.3868, 0.6805, 0.2539]], "relaxed_in": "r²SCAN+rVV10", "before_relaxation": {"source": "a calculated one from the Materials Project", "space_group": "P2_1/c", "cell": {"a": 4.839, "b": 8.767, "c": 5.105, "beta": 101.37}, "sites": [["Al", "4e", 0.0198, 0.1649, 0.0464], ["O", "4e", 0.1862, 0.6708, 0.1658], ["O", "4e", 0.2157, 0.517, 0.6776], ["O", "4e", 0.2501, 0.2013, 0.7931], ["H", "4e", 0.2065, 0.544, 0.8631], ["H", "4e", 0.3624, 0.1158, 0.7501], ["H", "4e", 0.3907, 0.6887, 0.209]]}}, "values": {"formation_energy_eV_per_atom": -1.912, "energy_above_hull_meV_per_atom": 15, "cohesive_energy_eV_per_atom": 4.67, "band_gap_eV": 6.34, "gap_is_direct": true, "least_direct_gap_eV": 6.34, "density_g_per_cm3": 2.59, "volume_Å3_per_atom": 7.13, "magnetic_order": "none", "dimensions_of_bonding": 2, "is_polar": false, "nearest_neighbours_Å": {"O–H": 0.97, "Al–O": 1.87}, "neighbours": {"Al": "6 O at 1.87 to 1.93 Å [AlO₆ octahedron, angles 79 to 98°]", "O1, O2 and O3": "1 H at 0.97 Å and 2 Al at 1.87 to 1.93 Å (Al–O–Al 98 to 101°)", "H1": "1 O at 0.97 Å, facing 1 O at 1.97 Å (O–H···O 156°)", "H2 and H3": "1 O at 0.97 Å, facing 1 O at 2.00 to 2.11 Å (O–H···O 144 to 155°)"}, "shortest_distances_of_other_pairs_Å": {"Al–Al": 2.89}, "lowest_mixture_of_other_formulas": [{"formula": "AlO(OH)", "space_group": "Pnma", "share_of_atoms": 0.571, "formation_energy_eV_per_atom": -2.55, "structure_is_from": "the Materials Project"}, {"formula": "H2O", "space_group": "R-3", "share_of_atoms": 0.429, "formation_energy_eV_per_atom": -1.067, "structure_is_from": "the Materials Project"}], "energy_above_that_mixture_meV_per_atom": 3}, "measured": ["Measured on Al(OH)3 (gibbsite, P21/c): density 2.4 g/cm³ (specific gravity).", "Measured on Al(OH)3 (gibbsite, P21/c): density 2.42 g/cm³ (X-ray density).", "Measured on Al(OH)3 (gibbsite, P21/c): density 2.4 g/cm³ (average for mineral).", "Measured on Al(OH)3 (gibbsite, P21/c): formation enthalpy -1288.7 kJ/mol (298 K).", "Measured on Al(OH)3 (gibbsite, P21/c): formation enthalpy -1281.4 kJ/mol (298 K).", "Measured on Al(OH)3 (phase not stated): formation enthalpy -1276 kJ/mol (298 K)."], "notes_on_the_results": {"notes": ["DFT reaches this structure both by itself and after a learned potential has taken the relaxation's first steps. No distortion of lower symmetry was looked for, except any that an order of spins or orbitals brings, so the crystal may be unstable against one.", "Through its 6 O, Al shares edges with 3 Al.", "The strongest bonds, judged by their lengths, form layers, and the shortest contact between those is O–H at 2.00 Å. Between atoms other than H it is O–O at 2.91 Å.", "The crystal lies 15 meV per atom above another structure of this formula, one from the Materials Project in space group P2_12_12_1. That structure has a formation energy of −1.926 eV per atom and 6.6 Å³ per atom, and is listed with 28 atoms in its primitive cell. On its own mesh of k-points, that structure's gap is 6.7 eV in r²SCAN+rVV10. The Materials Project or the COD lists a sample in that space group.", "No moments survive from a start with parallel spins.", "The band gap is direct, at Γ."]}, "run_times": {"relaxation_and_ground_state": ["r²SCAN+rVV10 single point, 2 runs (28 atoms, 48 k-points, spin-polarised): 7 s each on 16 vCPUs (AMD EPYC).", "r²SCAN+rVV10 relaxation, 4 runs (28 atoms): from 7 s (210 k-points, 2 steps) to 11 s (32 k-points, 7 steps) on 16 vCPUs (AMD EPYC), summing to 36 s.", "r²SCAN+rVV10 single point with band energies, 2 runs (28 atoms, 48 k-points): 7 s (bands at 15 k-points) and 10 s (bands at 120 k-points) on 16 vCPUs (AMD EPYC).", "Together these used 18 vCPU-minutes."]}}